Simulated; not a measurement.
{"molecule": "W(CO)5(NCMe)", "what": "How (acetonitrile)pentacarbonyltungsten ionises, takes up an electron and breaks into ions, in the gas", "formula": "C7H3NO5W", "ligands": {"CO": "carbonyl", "NCMe": "acetonitrile"}, "about": "Each species is calculated as one molecule in vacuum, in its lowest form found. Molecules are chosen to fill series, and some have never been made.", "series": ["The ions of W(CO)5L (L neutral), in the gas", "Ions by the loss of CO from W(CO)5L (L neutral), in the gas", "Ions by the loss of L from W(CO)5L (L neutral), in the gas"], "method": {"program": "PySCF 2.15.1, with density fitting. Our own code converges most of its orbitals, by direct minimisation, moves the atoms, and does some of its sums in a faster order.", "structures": "Relaxed in ωB97X-D3(BJ) and def2-TZVP (def2-SVP on C and H past 12 atoms), with core potentials beyond Kr, and with diffuse s and p functions for an anion. Differences of its forces gave the harmonic vibrations. Hirshfeld's charges and spins rest on spherical, spin-restricted Hartree–Fock atoms in their ground configurations, with fractional fillings.", "search": "A neutral's shapes, conformers and spins were searched with the learned potential OrbMol-v2, and then with DFT. Each ion was relaxed in its likely spins, first in def2-SVP, from the neutral's structure, from forms that the potential proposed and, with up to 8 atoms, from stretched and bent ones. It's the lowest form that any start reached, even if its bonds changed. Other isomers weren't searched for, and may lie lower. Anions were also given a start with an acetonitrile bound side-on. For W(CO)4(NCMe) the neutral was also given a start with its acetonitrile side-on, and the ions started from an earlier search's forms too. For W(CO)5(NCMe)⁻ and W(CO)4(NCMe), a low form with other bonds that the search had passed over was then tried in ωB97M-V. DFT then also relaxed W(CO)5(NCMe)⁻ and W(CO)4(NCMe)⁻ from the potential's forms with an acetonitrile split into CH3 and CN on the metal. DFT then also relaxed W(CO)5(NCMe)⁻ and W(CO)4(NCMe)⁻ from the potential's forms with CN on the metal, and the acetonitrile's CH3 on a CO. No neutral had such a start, so an affinity to one of those forms includes the energy of its change of bonds. Whatever its spin, such a further form is given only if, with the shared terms, it's over 0.05 eV below the first in ωB97M-V, and below it in another functional too.", "energies": "Differences of single points on those structures, with all electrons and scalar relativity (X2C), in x2c-TZVPPall with diffuse s, p and d functions (on H, x2c-TZVPall with a diffuse s). Each electronic state is the lowest found in ωB97X-D3(BJ), and the other methods start from it. Open shells are unrestricted, and so is a singlet where that was found to lower it. The main method is ωB97M-V, whose VV10 term is added after convergence, and B2GP-PLYP is a double hybrid. Each species has the spin that is lowest in ωB97M-V, unless all three other functionals put another lower. PBE0, and r²SCAN more so, tend to spread a hole or an extra electron too widely, which makes such ions too stable. An anion counts only if it holds its electron, in ωB97M-V and at its own structure, since the energy of one that doesn't depends on the basis.", "shared_terms": "Every method's value includes the same spin–orbit shift, from two-component X2C with Boettger's screening, in a split-valence basis, with 30% exact and 70% non-collinear Slater exchange, whose spin part is scaled where a transition metal's spin would otherwise change. In tests that scaling itself lowered a state by up to 0.14 eV (2% of an ionisation energy), and which states had it isn't recorded. The shift can also miss much of a degenerate level's lowering, which matters most in small radicals of heavy metals. Adiabatic values and thresholds are for 0 K, with the same unscaled zero-point energies. Vertical ones have none. An affinity is positive where the anion lies below the neutral.", "neutrals_whose_search_was_refined_in_PBE0-D3(BJ)_in_dft": ["W(CO)5(NCMe)", "W(CO)4(NCMe)", "CO", "W(CO)5", "MeCN"]}, "checks_against_measurements": ["On 24 measured vertical ionisation energies of transition metals' compounds (d⁰ and d¹⁰ halides and oxides, metallocenes and two carbonyls), ωB97M-V is off by a mean of 0.22 eV (2.3%), which passes the limit of 5% that was set beforehand, as do its trends. It had no case like this one, so this counts as unchecked.", "On 23 measured adiabatic ionisation energies of transition metals' compounds (small oxides, carbonyls, Cp compounds and three monofluorides), ωB97M-V is off by a mean of 0.22 eV (2.9%), which passes the limit of 5% that was set beforehand, as do its trends. It had no case like this one, so this counts as unchecked.", "On 36 measured adiabatic electron affinities of transition metals' compounds (mostly oxides and carbonyls, with only two halides), ωB97M-V is off by a mean of 0.20 eV (9.8%), which passes the limit of 12% that was set beforehand, as do its trends. It had no case like this one, so this counts as unchecked.", "On 14 measured vertical detachment energies (two thirds of them of metal halides' closed-shell anions), ωB97M-V is off by a mean of 0.13 eV (2.7%), but that is too few to judge. It gave no value for 1 more. Its mean signed error is -2.0%, and its largest is 0.22 eV. Its differences between related molecules are 17% off, and 5 of the 5 that are clearly not zero have the right sign. The other methods' mean errors are PBE0-D3(BJ) 11.1% on 14, r²SCAN-D4 15.0% on 14, B2GP-PLYP-D3(BJ) 5.4% on 14, CCSD(T) 1.2% on 14.", "On 16 measured thresholds of dissociative ionisation (of halomethanes, three hydrides and three carbonyls), ωB97M-V is off by a mean of 0.25 eV (2.1%), which passes the limit of 3% that was set beforehand, as do its trends. It had no case like this one, so this counts as unchecked.", "Vertical affinities and the other thresholds have no check of their own."], "check_of_the_search": "120 of these molecules, of up to 25 atoms, were drawn at random and calculated again from other starts, with twice the search. Of 63 main-group ones, 59 kept their ionisation energies and adiabatic affinity within 0.05 eV (about 0.5% of an ionisation energy), and in 1 a value changed by over 0.2 eV or only one search found the ion. Of 57 with a transition metal, 54 kept their ionisation energies and adiabatic affinity within 0.05 eV (about 0.5% of an ionisation energy), and in none a value changed by over 0.2 eV or only one search found the ion.", "check_in_a_second_code": "Psi4 1.11 repeated ωB97M-V's single points for 56 small molecules drawn at random, from its own first guess and with no search for the electronic state. Of 99 adiabatic ionisation energies and affinities, 88 agree within 0.02 eV (about 0.2% of an ionisation energy, or 1% of an affinity), and 9 differ by over 0.1 eV. In 8 of those Psi4's total energies are the higher, as they would be if it stopped in a higher state. The median difference is 0.3 meV. ", "doubts": ["Some of these results are doubtful; see the notes after them."], "ionisation": {"vertical_ionisation_energy": {"eV": {"ωB97M-V": 7.12, "PBE0-D3(BJ)": 7.48, "r²SCAN-D4": 7.58, "B2GP-PLYP-D3(BJ)": 7.54}, "agreement": "They agree on its sign, and span 0.46 eV (6% of ωB97M-V's).", "of_which_eV": {"spin–orbit": -0.09}}, "adiabatic_ionisation_energy": {"eV": {"ωB97M-V": 6.94, "PBE0-D3(BJ)": 7.38, "r²SCAN-D4": 7.54, "B2GP-PLYP-D3(BJ)": 7.45}, "agreement": "They agree on its sign, and span 0.60 eV (9% of ωB97M-V's).", "of_which_eV": {"zero-point": -0.03, "spin–orbit": -0.02}}, "the_ion's_relaxation_from_the_neutral's_structure_in_ωB97M-V_eV": -0.22, "the_orbital_that_is_emptied_in_ωB97M-V": {"percent_on": {"W 5d": 62, "O 2p": 19, "C 2p": 17}, "rms_radius_Å": 2.0, "without_that_electron_it_is_a": "doublet"}}, "attachment": {"vertical_electron_affinity": {"eV": {"ωB97M-V": 0.06, "PBE0-D3(BJ)": 0.4, "r²SCAN-D4": 0.49, "B2GP-PLYP-D3(BJ)": 0.16}, "agreement": "They agree on its sign, and span 0.43 eV (717% of ωB97M-V's).", "of_which_eV": {"spin–orbit": 0.0}}, "adiabatic_electron_affinity": {"the_ion_is": "loosely held pieces", "eV": {"ωB97M-V": 0.97, "PBE0-D3(BJ)": 1.08, "r²SCAN-D4": 1.18, "B2GP-PLYP-D3(BJ)": 0.9}, "agreement": "They agree on its sign, and span 0.28 eV (29% of ωB97M-V's).", "of_which_eV": {"zero-point": 0.07, "spin–orbit": 0.01}}, "anion's_vertical_detachment_energy": {"the_ion_is": "loosely held pieces", "eV": {"ωB97M-V": 2.68, "PBE0-D3(BJ)": 2.82, "r²SCAN-D4": 2.85, "B2GP-PLYP-D3(BJ)": 2.67}, "agreement": "They agree on its sign, and span 0.18 eV (7% of ωB97M-V's).", "of_which_eV": {"spin–orbit": -0.01}}, "the_ion's_relaxation_from_the_neutral's_structure_in_ωB97M-V_eV": -0.83, "the_extra_electron's_orbital_in_the_relaxed_anion_in_ωB97M-V": {"percent_on": {"C 2p": 45, "W 5d": 20, "O 2p": 19, "W 6s": 5, "beyond the free atoms' filled and partly filled shells": 7}, "rms_radius_Å": 2.2, "without_that_electron_it_is_a": "singlet"}, "notes": ["W(CO)5(NCMe)⁻ has 1 stretched or broken W–N bond (6.79 Å). Without the long bond, its pieces are C5O5W (Hirshfeld charge -0.94) and C2H3N (Hirshfeld charge -0.06).", "A spectrum is unlikely to show the adiabatic value, since that form is so unlike the neutral, and a barrier may lie between them.", "In the search's def2-SVP, the lowest form with the neutral's bonds is a doublet 0.8 eV higher, which may not be a minimum."]}, "breaking": {"a_threshold_is": "The least energy that an electron has to bring, for two parts at rest in their lowest forms. An ion can appear later than that, since no barrier or rate of breaking is calculated, and attachment happens only at the molecule's resonances, which aren't calculated either. A negative threshold means that the step gives out energy. To break a bond into neutrals or an ion pair, an electron usually has to excite the molecule first, which can take several eV more than the energy given. Only the breaks that are listed were calculated, and another, such as one within a ligand or the loss of H2 or HX, may need less.", "breaks": [{"parts": [{"species": "W(CO)4(NCMe)", "name": "(acetonitrile)tetracarbonyltungsten", "spins": {"W(CO)4(NCMe)": "singlet", "W(CO)4(NCMe)⁺": "doublet", "W(CO)4(NCMe)⁻": "doublet"}, "in_ωB97M-V_eV": {"adiabatic ionisation energy": 6.93, "adiabatic electron affinity, to W(CO)4(NCMe)⁻ (rearranged)": 2.08}, "notes": ["W(CO)4(NCMe) has 1 further W–C contact at a bonding distance (2.12 Å).", "W(CO)4(NCMe)⁻ has 1 stretched or broken W–N bond (3.37 Å), 1 stretched or broken C–C bond (3.30 Å) and 1 new W–C contact at a bonding distance (2.28 Å).", "In ωB97M-V a doublet form of W(CO)4(NCMe)⁻ with no acetonitrile split lies 0.72 eV higher at 0 K, and gives an affinity of 1.36 eV."]}, {"species": "CO", "name": "carbon monoxide", "spins": {"CO": "singlet", "CO⁺": "doublet"}, "in_ωB97M-V_eV": {"adiabatic ionisation energy": 14.21}, "notes": ["No form of CO⁻ was found that holds its electron and lies less than 1 eV above CO, in ωB97X-D3(BJ) and without zero-point energy."]}], "thresholds": [{"bond dissociation energy at 0 K": "W(CO)5(NCMe) → W(CO)4(NCMe) + CO", "eV": {"ωB97M-V": 1.62, "PBE0-D3(BJ)": 1.89, "r²SCAN-D4": 1.94, "B2GP-PLYP-D3(BJ)": 1.97}, "agreement": "They agree on its sign, and span 0.35 eV (22% of ωB97M-V's).", "of_which_eV": {"zero-point": -0.09, "spin–orbit": -0.01}}, {"dissociative ionisation": "e⁻ + W(CO)5(NCMe) → W(CO)4(NCMe)⁺ + CO + 2 e⁻", "eV": {"ωB97M-V": 8.54, "PBE0-D3(BJ)": 9.11, "r²SCAN-D4": 9.3, "B2GP-PLYP-D3(BJ)": 9.21}, "agreement": "They agree on its sign, and span 0.76 eV (9% of ωB97M-V's).", "of_which_eV": {"zero-point": -0.11, "spin–orbit": -0.04}, "dissociation_energy_of_W(CO)5(NCMe)⁺_into_these_in_ωB97M-V_eV": 1.6}, {"dissociative ionisation": "e⁻ + W(CO)5(NCMe) → W(CO)4(NCMe) + CO⁺ + 2 e⁻", "eV": {"ωB97M-V": 15.83, "PBE0-D3(BJ)": 15.87, "r²SCAN-D4": 15.78, "B2GP-PLYP-D3(BJ)": 15.99}, "agreement": "They agree on its sign, and span 0.21 eV (1% of ωB97M-V's).", "of_which_eV": {"zero-point": -0.09, "spin–orbit": -0.01}, "dissociation_energy_of_W(CO)5(NCMe)⁺_into_these_in_ωB97M-V_eV": 8.89}, {"dissociative attachment": "e⁻ + W(CO)5(NCMe) → W(CO)4(NCMe)⁻ (rearranged) + CO", "eV": {"ωB97M-V": -0.46, "PBE0-D3(BJ)": 0.06, "r²SCAN-D4": 0.05, "B2GP-PLYP-D3(BJ)": 0.02}, "agreement": "They disagree on its sign, and span 0.52 eV (113% of ωB97M-V's).", "of_which_eV": {"zero-point": -0.23, "spin–orbit": -0.01}, "dissociation_energy_of_W(CO)5(NCMe)⁻_into_these_in_ωB97M-V_eV": 0.51}, {"ion pair": "e⁻ + W(CO)5(NCMe) → W(CO)4(NCMe)⁻ (rearranged) + CO⁺ + e⁻", "eV": {"ωB97M-V": 13.75, "PBE0-D3(BJ)": 14.04, "r²SCAN-D4": 13.88, "B2GP-PLYP-D3(BJ)": 14.05}, "agreement": "They agree on its sign, and span 0.30 eV (2% of ωB97M-V's).", "of_which_eV": {"zero-point": -0.23, "spin–orbit": -0.01}}]}, {"parts": [{"species": "W(CO)5", "name": "pentacarbonyltungsten", "spins": {"W(CO)5": "singlet", "W(CO)5⁺": "doublet", "W(CO)5⁻": "doublet"}, "in_ωB97M-V_eV": {"adiabatic ionisation energy": 7.9, "adiabatic electron affinity": 2.07}}, {"species": "MeCN", "name": "acetonitrile", "spins": {"MeCN": "singlet", "MeCN⁺": "doublet"}, "in_ωB97M-V_eV": {"adiabatic ionisation energy": 11.86}, "notes": ["No form of MeCN⁻ was found that holds its electron and lies less than 1 eV above MeCN, in ωB97X-D3(BJ) and without zero-point energy."]}], "thresholds": [{"bond dissociation energy at 0 K": "W(CO)5(NCMe) → W(CO)5 + MeCN", "eV": {"ωB97M-V": 1.46, "PBE0-D3(BJ)": 1.55, "r²SCAN-D4": 1.58, "B2GP-PLYP-D3(BJ)": 1.64}, "agreement": "They agree on its sign, and span 0.18 eV (12% of ωB97M-V's).", "of_which_eV": {"zero-point": -0.05, "spin–orbit": -0.02}}, {"dissociative ionisation": "e⁻ + W(CO)5(NCMe) → W(CO)5⁺ + MeCN + 2 e⁻", "eV": {"ωB97M-V": 9.36, "PBE0-D3(BJ)": 9.9, "r²SCAN-D4": 10.11, "B2GP-PLYP-D3(BJ)": 10.04}, "agreement": "They agree on its sign, and span 0.75 eV (8% of ωB97M-V's).", "of_which_eV": {"zero-point": -0.08, "spin–orbit": -0.06}, "dissociation_energy_of_W(CO)5(NCMe)⁺_into_these_in_ωB97M-V_eV": 2.42}, {"dissociative ionisation": "e⁻ + W(CO)5(NCMe) → W(CO)5 + MeCN⁺ + 2 e⁻", "eV": {"ωB97M-V": 13.32, "PBE0-D3(BJ)": 13.34, "r²SCAN-D4": 13.26, "B2GP-PLYP-D3(BJ)": 13.71}, "agreement": "They agree on its sign, and span 0.45 eV (3% of ωB97M-V's).", "of_which_eV": {"zero-point": -0.19, "spin–orbit": -0.02}, "dissociation_energy_of_W(CO)5(NCMe)⁺_into_these_in_ωB97M-V_eV": 6.38}, {"dissociative attachment": "e⁻ + W(CO)5(NCMe) → W(CO)5⁻ + MeCN", "eV": {"ωB97M-V": -0.62, "PBE0-D3(BJ)": -0.71, "r²SCAN-D4": -0.8, "B2GP-PLYP-D3(BJ)": -0.51}, "agreement": "They agree on its sign, and span 0.29 eV (47% of ωB97M-V's).", "of_which_eV": {"zero-point": -0.08, "spin–orbit": -0.01}, "dissociation_energy_of_W(CO)5(NCMe)⁻_into_these_in_ωB97M-V_eV": 0.35}, {"ion pair": "e⁻ + W(CO)5(NCMe) → W(CO)5⁻ + MeCN⁺ + e⁻", "eV": {"ωB97M-V": 11.25, "PBE0-D3(BJ)": 11.08, "r²SCAN-D4": 10.87, "B2GP-PLYP-D3(BJ)": 11.55}, "agreement": "They agree on its sign, and span 0.68 eV (6% of ωB97M-V's).", "of_which_eV": {"zero-point": -0.22, "spin–orbit": -0.01}}]}], "notes": ["In ωB97M-V the lowest dissociative ionisation here is e⁻ + W(CO)5(NCMe) → W(CO)4(NCMe)⁺ + CO + 2 e⁻, at 8.54 eV. It's the lowest in the other methods too.", "In ωB97M-V the lowest dissociative attachment here is e⁻ + W(CO)5(NCMe) → W(CO)5⁻ + MeCN, at -0.62 eV. It's the lowest in the other methods too."]}, "structures": [{"species": "W(CO)5(NCMe)", "spin": "singlet", "in_ωB97X-D3(BJ)": {"parts": [{"part": "W", "count": 1, "Hirshfeld_charge_e": 0.03}, {"part": "CO", "count": 4, "distances_Å": {"W–C": 2.059}, "Hirshfeld_charge_e": -0.03}, {"part": "CO", "count": 1, "distances_Å": {"W–C": 1.995}, "Hirshfeld_charge_e": -0.11}, {"part": "NCMe", "count": 1, "distances_Å": {"W–N": 2.199}, "Hirshfeld_charge_e": 0.21}], "angles_degrees": {"C–W–C": [89, 90, 179], "C–W–N": [90, 91, 180]}, "zero_point_energy_eV": 2.424, "atoms_Å": "W 0.000 0.000 0.000; C 0.846 1.405 -1.245; O 1.324 2.206 -1.908; C 1.841 -0.887 0.250; O 2.869 -1.361 0.417; C -1.834 0.909 -0.219; O -2.847 1.434 -0.316; C 0.382 1.183 1.560; O 0.602 1.866 2.462; C -0.836 -1.377 1.282; O -1.293 -2.121 2.023; C -0.921 -2.849 -3.759; C -0.640 -1.984 -2.616; N -0.421 -1.304 -1.719; H -1.316 -3.813 -3.407; H -1.665 -2.370 -4.412; H 0.003 -3.022 -4.329"}}, {"species": "W(CO)5(NCMe)⁺", "spin": "doublet", "⟨S²⟩_in_ωB97M-V": 0.75, "spins_relaxed": ["doublet", "quartet"], "starts_relaxed": {"by the learned potential": 32, "by DFT": 3}, "in_ωB97X-D3(BJ)": {"parts": [{"part": "W", "count": 1, "Hirshfeld_charge_e": 0.18, "Hirshfeld_spin": 0.63}, {"part": "CO", "count": 4, "distances_Å": {"W–C": 2.099}, "Hirshfeld_charge_e": 0.1, "Hirshfeld_spin": 0.04}, {"part": "CO", "count": 1, "distances_Å": {"W–C": 2.064}, "Hirshfeld_charge_e": 0.08, "Hirshfeld_spin": 0.13}, {"part": "NCMe", "count": 1, "distances_Å": {"W–N": 2.171}, "Hirshfeld_charge_e": 0.32, "Hirshfeld_spin": 0.06}], "angles_degrees": {"C–W–C": [84, 90, 95, 96, 180], "C–W–N": [90, 180]}, "zero_point_energy_eV": 2.398, "atoms_Å": "W 0.000 0.000 0.000; C 0.769 1.452 -1.307; O 1.169 2.248 -2.004; C 1.826 -0.992 0.300; O 2.804 -1.532 0.482; C -1.829 0.984 -0.308; O -2.805 1.532 -0.476; C 0.400 1.227 1.611; O 0.622 1.899 2.498; C -0.773 -1.459 1.297; O -1.170 -2.244 2.009; C -0.920 -2.821 -3.741; C -0.639 -1.964 -2.596; N -0.417 -1.289 -1.696; H -1.266 -3.803 -3.387; H -1.696 -2.356 -4.367; H 0.000 -2.948 -4.331"}}, {"species": "W(CO)5(NCMe)⁻", "spin": "doublet", "⟨S²⟩_in_ωB97M-V": 0.77, "spins_relaxed": ["doublet", "quartet"], "starts_relaxed": {"by the learned potential": 28, "by DFT": 9}, "in_ωB97X-D3(BJ)": {"parts": [{"part": "W", "count": 1, "Hirshfeld_charge_e": -0.05, "Hirshfeld_spin": 0.35}, {"part": "CO", "count": 2, "distances_Å": {"W–C": 2.046}, "Hirshfeld_charge_e": -0.16, "Hirshfeld_spin": 0.18}, {"part": "CO", "count": 2, "distances_Å": {"W–C": 2.031}, "Hirshfeld_charge_e": -0.17, "Hirshfeld_spin": 0.16}, {"part": "CO", "count": 1, "distances_Å": {"W–C": 1.95}, "Hirshfeld_charge_e": -0.21, "Hirshfeld_spin": -0.06}, {"part": "NCMe", "count": 1, "distances_Å": {"W–N": 6.792}, "Hirshfeld_charge_e": -0.06, "Hirshfeld_spin": 0.03}], "angles_degrees": {"C–W–C": [89, 90, 94, 95, 170, 171], "C–W–N": [58, 59, 113, 115, 138]}, "zero_point_energy_eV": 2.355, "atoms_Å": "W 0.000 0.000 0.000; C 1.052 1.696 -0.449; O 1.648 2.654 -0.711; C 1.524 -1.126 -0.731; O 2.381 -1.785 -1.157; C -1.638 1.140 0.451; O -2.567 1.781 0.708; C 0.620 -0.119 1.845; O 0.991 -0.192 2.948; C -1.150 -1.670 0.104; O -1.798 -2.634 0.137; C -0.328 -3.021 -3.020; C -0.581 -3.619 -4.333; N -0.778 -4.092 -5.364; H -0.969 -3.489 -2.259; H 0.724 -3.158 -2.737; H -0.542 -1.943 -3.033"}}], "notes_on_the_results": {"doubts": ["ωB97M-V lies 0.57 eV outside the other functionals' range for e⁻ + W(CO)5(NCMe) → W(CO)4(NCMe)⁺ + CO + 2 e⁻ (and over 0.3 eV for the vertical ionisation energy, the adiabatic ionisation energy and 2 more thresholds), so the main value is unsure. In smaller compounds of transition metals where it did so, CCSD(T) usually lay towards the others."]}, "run_times": ["ωB97X-D3(BJ) relaxations of a neutral species, with its vibrations, and its single points in four functionals and with spin–orbit coupling, and its ions at that structure, its Hartree–Fock orbitals and its dipole in small fields, in PySCF, 3 runs (11 to 17 atoms): 1,820 to 3,086 s each on 16 vCPUs (AMD EPYC).", "search over the ions' shapes, conformers and spins, with the learned potential OrbMol-v2, 4 runs (6 to 17 atoms): 21 to 129 s each on 4 vCPUs (AMD EPYC, Intel Xeon).", "ωB97X-D3(BJ) relaxations of a cation, with its vibrations, and its single points in four functionals and with spin–orbit coupling, in PySCF, 3 runs (11 to 17 atoms): 1,830 to 3,076 s each on 16 vCPUs (AMD EPYC).", "ωB97X-D3(BJ) relaxations of an anion, with its vibrations, and its single points in four functionals and with spin–orbit coupling, in PySCF, 4 runs (11 to 17 atoms): 1,757 to 4,077 s each on 16 vCPUs (AMD EPYC, Intel Xeon).", "ωB97X-D3(BJ) relaxations of an anion, with a single point in ωB97M-V, in PySCF, 2 runs (17 atoms): 705 to 1,329 s each on 16 vCPUs (Intel Xeon).", "ωB97X-D3(BJ) relaxations of a neutral species, with its vibrations, and its single points in four functionals and with spin–orbit coupling, and its ions at that structure, its Hartree–Fock orbitals and its dipole in small fields, in PySCF (15 atoms): 1,009 s on 8 vCPUs (AMD EPYC).", "ωB97X-D3(BJ) relaxations of an anion, with its vibrations, and its single points in four functionals and with spin–orbit coupling, in PySCF (15 atoms): 2,023 s on 8 vCPUs (AMD EPYC).", "ωB97X-D3(BJ) relaxations of an anion, with a single point in ωB97M-V, in PySCF (15 atoms): 484 s on 8 vCPUs (AMD EPYC).", "ωB97X-D3(BJ) relaxations of a neutral species, with its vibrations, and its single points in four functionals and with spin–orbit coupling, and its ions at that structure, its Hartree–Fock orbitals and its dipole in small fields, in PySCF, 2 runs (2 to 6 atoms): 21 to 127 s each on 4 vCPUs (AMD EPYC).", "ωB97X-D3(BJ) relaxations of a cation, with its vibrations, and its single points in four functionals and with spin–orbit coupling, in PySCF, 2 runs (2 to 6 atoms): 26 to 126 s each on 4 vCPUs (AMD EPYC).", "ωB97X-D3(BJ) relaxations of an anion, in PySCF, 2 runs (2 to 6 atoms): 14 to 135 s each on 4 vCPUs (AMD EPYC)."]}